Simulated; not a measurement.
{"formula": "Ba3SrO4", "space_group": "Cmmm", "property": "point defect", "of": {"defect": "La on Ba's site", "site": ["Ba", "4f", 0.25, 0.25, 0.5]}, "method": {"name": "HSE06 supercell at one k-point, with the atoms held where r²SCAN left them after a search in PBEsol, and corrected for its size", "program": "VASP 6.6.1, with our DFT code for the band gap and the permittivities, and pydefect 0.10.1 for the correction"}, "notes": ["Only the nearest neighbours are listed, so longer bonds may be left out.", "The remaining notes are on the crystal's structure and ground state.", "The gap in r²SCAN is typically 20 to 30% too narrow, by our tests."], "caution": "Some of these results are doubtful; see the notes after them.", "values": {"host_band_gap_eV": 3.4, "stable_charges": [1, 0], "further_charges_may_be_stable": true, "transition_levels": [{"charges": "+1/0", "above_valence_band_eV": 3.4, "below_conduction_band_eV": 0.0, "kind": "shallow donor"}]}, "structure": {"cell": {"a": 7.719, "b": 10.903, "c": 3.853}, "sites": [["Ba", "2a", 0, 0, 0], ["Ba", "4f", 0.25, 0.25, 0.5], ["Sr", "2b", 0.5, 0, 0], ["O", "4h", 0.2595, 0, 0.5], ["O", "4i", 0, 0.2559, 0]], "relaxed_in": "r²SCAN", "starting_structure": "a calculated one from the Alexandria database"}, "ground_state": {"method": "r²SCAN", "program": "our DFT code", "energy_above_hull_meV_per_atom": 24, "magnetic_order": "none"}, "notes_on_the_results": {"notes": ["Charges from +1 to −1 were calculated, in a supercell of 48 atoms whose images lie 10.2 Å apart. There, at one mean-value k-point, away from Γ, VASP relaxed ten defect structures with PBEsol, and then, with r²SCAN, the best at each charge that the defect held. A relaxation stops, often at its first step in the second functional, once it is predicted to gain under 4 meV more in the first or 8 meV in the second, and that gain is counted. One that runs out of steps may have up to 50 meV left. The size correction (after Kumagai and Oba) uses a static permittivity of 49 to 64 by axis. Of two sites it is on the one that is lowest at a charge of +1, by 0.36 eV in PBEsol. Its other charges were started only there, and on another site its levels may differ.", "VASP then ran HSE06 on two of the defect's structures and on the perfect cell, with the atoms held. Those are the states that were stable in r²SCAN or might become so, with any other spin that lay lowest in PBEsol but that neither of the two could hold, and the hybrid hasn't tested any other charge. The valence-band top is the perfect cell's highest level, moved by r²SCAN's step from its k-point to the true top, and the gap of 3.4 eV is HSE06's by our DFT code.", "As the Fermi level rises through the gap, the defect's charge goes from +1 to 0. (+1/0) is shallow: no deeper state of its electron was found, and a hydrogen-like model with a calculated band mass of 0.5 free-electron masses binds it by under 0.01 eV. No negative state was found to be stable in the gap.", "Counting from the valence-band top, the study from r²SCAN's energies, in the same gap, has (+1/0) shallow, under 0.01 eV from the conduction-band bottom by a hydrogen-like model.", "At a charge of +1, it has 6 O at 2.46 to 2.53 Å, where Ba had 6 O at 2.73 Å.", "In HSE06 some of the charge is in a band at a charge of 0, so that state is left out.", "Where La has a partly filled d or f shell, its levels are less sure, since its structures and spins come from semilocal functionals, and a hybrid too can misplace such a shell. At a charge of −1 the extra electrons spread widely from each of the search's usual starting structures that settled in PBEsol, whose conduction band lies too low. So three distorted starting structures were relaxed again at a k-point where that band lies 0.61 eV higher. None gave a settled structure with those electrons localised in the gap. A DX centre isn't ruled out.", "These further numbers aren't settled. A state at a charge of 0 isn't counted, since some of the charge is in a band. If it is counted, then by HSE06's own states, at +1 and 0, (+1/0) lies 0.19 eV inside the conduction band. The energy of so spread an electron depends on the cell. At its one k-point, the perfect crystal's lowest empty level lies 0.34 eV above the conduction-band bottom, and the electron gains up to 0.13 eV by exchange with itself.", "A shallow level's depth isn't the hybrid's own, since the model takes its mass and permittivity from the study in r²SCAN. HSE06 often makes so wide a gap too narrow, by a few tenths of an eV or, in the widest, by over 2 eV, so levels may lie further from one edge or both than is given, and one just inside the true gap may be missed."], "on_the_method": {"known_error": "Twenty donors' levels were 0.13 eV from measured ones on average, but the eight deeper than 0.1 eV were 0.3 off and the worst 1.2."}}, "run_times": {"this_property": ["Our DFT code, r²SCAN single point (8 atoms, 54 k-points): 5 s on 4 vCPUs (AMD EPYC).", "Our DFT code, HSE06 single point with band energies (8 atoms, 54 k-points, bands at 1 k-point): 27 s on 16 vCPUs (AMD EPYC).", "Our DFT code, r²SCAN single point with band energies (8 atoms, 128 k-points, bands at 4 k-points): 7 s on 4 vCPUs (AMD EPYC).", "Our DFT code, r²SCAN DFPT Γ-point phonons, permittivity and Born charges with their ground state (8 atoms, 96 k-points, further k-points of its own for the field's response): 20 s on 16 vCPUs (AMD EPYC).", "pydefect, finite-size charge corrections, 10 runs: 2 s each on 4 vCPUs (AMD EPYC), summing to 20 s.", "Its runs, timed or not, include those on the perfect crystal, and the semilocal search for the defect's structures."]}}